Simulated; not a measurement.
{"formula": "BaPb3O4", "space_group": "P-62c", "property": "band gap", "method": {"name": "HSE06, without phonons or spin–orbit coupling, but for the values that name the coupling", "program": "dft", "known_error": "In our tests on 150 semiconductors to which it gave 1 to 4 eV, HSE06 missed the measured gap by 0.3 eV on average, and was up to about 1 eV too narrow in ionic ones."}, "notes": ["The change that spin–orbit coupling makes to the gap is from HSE06 made self-consistent with it.", "In our tests on 16 gaps under 4 eV, HSE06 with the coupling was 0.2 eV narrower than measured on average, and it can be 1 eV narrower in an ionic crystal."], "structure": {"cell": {"a": 7.892, "c": 6.233}, "sites": [["Ba", "2c", "1/3", "2/3", 0.25], ["Pb", "6h", 0.3458, 0.1653, 0.25], ["O", "2d", "2/3", "1/3", 0.25], ["O", "6g", 0.3959, 0, 0]], "relaxed_in": "r²SCAN", "starting_structure": "a calculated one from the Materials Project"}, "values": {"band_gap_eV": 2.92, "gap_type": "direct", "valence_top_at": "Γ", "conduction_bottom_at": "Γ", "least_direct_gap_eV": 2.92, "band_gap_with_spin_orbit_eV": 2.85, "least_direct_gap_with_spin_orbit_eV": 2.85}, "ground_state": {"method": "r²SCAN", "program": "dft", "energy_above_hull_meV_per_atom": 0, "band_gap_eV": 2.46, "band_gap_with_spin_orbit_eV": 2.39, "magnetic_order": "none"}, "run_times": {"this_property": ["HSE06 single point with band energies (16 atoms, 36 k-points, bands at 2 k-points): 28 s on 16 vCPUs (AMD EPYC).", "HSE06 single point (16 atoms, 3×3×3 k-mesh): 13 s on 16 vCPUs (Intel Xeon 6975P-C).", "HSE06+SOC single point (16 atoms, 3×3×3 k-mesh): 1.8 min on 16 vCPUs (Intel Xeon 6975P-C).", "Together these used 39 vCPU-minutes."]}}